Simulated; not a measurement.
{"formula": "MnIr2", "space_group": "Pnma", "property": "Mössbauer parameters", "of": {"nucleus": "193Ir"}, "method": {"name": "r²SCAN", "program": "dft", "known_error": "These runs use the DFT code's usual PAW data, as the ground state did."}, "notes": ["The hyperfine field rests on the calculated magnetic order, leaves out its orbital and dipolar parts, which can be as large, and isn't given as a value. It has hardly been tested at this nucleus, and may be several times off.", "Spin–orbit coupling is left out, which can move the gradients at and beside Ir. In our tests it moved some heavy elements' by next to nothing, and Bi's in Bi₂Se₃ by over half.", "The gradients are those of the magnetic state, whose order, uneven filling of the orbitals or slight distortion can give a site a gradient or an asymmetry that the structure's symmetry forbids.", "The remaining notes are on the crystal's structure and ground state.", "A non-collinear magnetic order, of which none was calculated, may be lower.", "r²SCAN can give a metal moments that are too large, or that the real one lacks, and can choose the wrong order.", "r²SCAN's large moments on Mn made several metals' volumes over 5% too large in our tests."], "caution": "Some of these results are doubtful; see the notes after them.", "values": {"sites": {"Ir1": {"isomer_shift_mm_per_s": 0.47, "quadrupole_splitting_mm_per_s": 0.78, "Vzz_1e21_V_per_m2": 5.08, "asymmetry": 0.01, "Vzz_axis": "at 55° to its shortest bond (to Ir)", "contact_hyperfine_field_T": null}, "Ir2": {"isomer_shift_mm_per_s": 0.48, "quadrupole_splitting_mm_per_s": 0.32, "Vzz_1e21_V_per_m2": 2.04, "asymmetry": 0.44, "Vzz_axis": "at 74° to its shortest bond (to Ir)", "contact_hyperfine_field_T": null}}, "mean_isomer_shift_mm_per_s": 0.48}, "structure": {"cell": {"a": 4.737, "b": 4.341, "c": 8.071}, "sites": [["Mn", "4c", 0.1616, 0.25, 0.1649], ["Ir", "4c", 0.1649, 0.25, 0.834], ["Ir", "4c", 0.1616, 0.25, 0.4956]], "relaxed_in": "r²SCAN", "starting_structure": "a calculated one from the Alexandria database"}, "ground_state": {"method": "r²SCAN", "program": "dft", "energy_above_hull_meV_per_atom": 79, "magnetic_order": "antiferromagnetic"}, "notes_on_the_results": {"notes": ["The parameters are for atoms at rest. Velocities are for the γ ray of 73 keV. The splitting has the sign of eQVzz, for the ground level's tabulated quadrupole moment Q of +751 mb (Stone, IAEA, INDC(NDS)-0833, 2021). A site's number counts its element's sites in the structure's order.", "At Ir1 the calculation gives a contact hyperfine field of size 13.8 T.", "At Ir2, a coarser mesh of k-points changes the quadrupole splitting by 0.03 mm/s.", "At Ir2 the calculation gives a contact hyperfine field of size 29.1 T.", "By Löwdin's projections in the DFT code, Ir1's d orbitals hold 7.95 electrons, and dxy + dx²−y² − (dxz + dyz)/2 − dz² is +0.08, with z along the axis of Vzz; Ir2's d orbitals hold 7.96 electrons, and dxy + dx²−y² − (dxz + dyz)/2 − dz² is +0.01, with z along the axis of Vzz. These counts move charge from anions to cations, so they compare only between sites with like neighbours, and to about 0.03 electron. A positive imbalance makes Vzz more positive, but uneven p orbitals, which aren't counted, often outweigh it.", "The isomer shift is against Ir metal, from the density at the nucleus by a straight line that is fitted to the measured shifts of 7 sites. So few sites make the known error itself unsure, and five of them are complex ions, which we calculated in salts of our own choice."]}, "run_times": {"this_property": ["r²SCAN single point with electric field gradients (12 atoms, 1,100 k-points, spin-polarised): 2.6 min on 16 vCPUs (Intel Xeon).", "r²SCAN single point with electric field gradients on a coarser k-mesh as a check (12 atoms, 540 k-points, spin-polarised): 2.1 min on 4 vCPUs (Intel Xeon).", "r²SCAN single point (12 atoms, 540 k-points, spin-polarised): 70 s on 16 vCPUs (AMD EPYC).", "Together these used 69 vCPU-minutes."]}}